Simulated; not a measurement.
{"formula": "Hf2Pd", "space_group": "Fd-3m", "property": "optical response and colour of a metal", "method": {"name": "r²SCAN", "program": "dft", "known_error": "In our tests on 21 metals, its reflectance near 633 nm missed the measured one by 4 percentage points in the median, but by 19 to 28 in copper, TiN and AuAl₂, and in an earlier test by 38 in VN."}, "notes": ["The spectrum is that of independent particles, without local fields or spin–orbit coupling. The free electrons' damping isn't calculated, but taken as 0.1 eV. The transitions between bands are smeared by 0.1 eV, and their lifetimes, which would smooth peaks and dips, are left out.", "A reflectance is a flat surface's at normal incidence, and the colour is that of its mirror reflection in daylight. They and ε are means over polarisations. The film is free-standing and has that mean ε, and the sunlight is AM1.5G. The sphere is far smaller than the wavelength, and a value for a range is a mean over photon energy.", "The lowest plasmon is taken as the first energy at which ε₁ rises through zero with an ε₂ under 2, or under 5 if that zero is sharp. The strongest peak of energy loss can lie far higher. Over 8 eV ε₁ often grazes zero, so the plasmon can be many eV wide, and another zero could have counted. Its energy hasn't been tested against measurement.", "The remaining notes are on the crystal's structure and ground state.", "A real form can lie above another if it is made at high pressure or temperature. DFT can also misrank two forms, as r²SCAN puts rutile above anatase, and hcp Co above bcc."], "structure": {"origin_choice": 2, "cell": {"a": 12.411}, "sites": [["Hf", "16c", 0, 0, 0], ["Hf", "48f", 0.439, 0.125, 0.125], ["Pd", "32e", 0.2196, 0.2196, 0.2196]], "relaxed_in": "r²SCAN", "starting_structure": "a calculated one from the Materials Project"}, "values": {"unscreened_plasma_energy_of_free_electrons_eV": 1.83, "lowest_plasmon_eV": 15.15, "interband_onset_eV": null, "reflectance_percent": {"450 nm": 50, "550 nm": 49, "633 nm": 47, "650 nm": 46}, "permittivity_at_633_nm": {"ε1": 7.4, "ε2": 18}, "interband_ε2": {"0.5 eV": 74, "0.75 eV": 42, "1 eV": 30, "1.25 eV": 27, "1.5 eV": 19, "2 eV": 18, "3 eV": 14, "5 eV": 8.8}, "colour_CIELAB": {"L*": 75, "a*": 0, "b*": 0, "C*": 0}, "sunlight_absorbed_by_an_opaque_piece_percent": 48, "daylight_through_a_10_nm_film_percent": 25, "absorption_of_a_small_sphere_in_water_um2_per_um3": {"400 to 700 nm": 14, "700 to 1350 nm": 5.7}, "mean_interband_ε2_from_800_to_2500_nm": 36}, "ground_state": {"method": "r²SCAN", "program": "dft", "energy_above_hull_meV_per_atom": 68, "magnetic_order": "none"}, "notes_on_the_results": {"notes": ["The mean ε₁ first rises through zero at 0.20 eV, but with an ε₂ of 115 that is too damped to count as a plasmon. The lowest zero that is sharp, or has little loss, is the plasmon at 15.15 eV.", "Up to 8 eV, the mean ε₂ of the transitions between bands has a local peak of 13 at 3.8 eV. It is already over 1 at 0.3 eV, the lowest energy that is looked at, so no onset is given. A clear window, in which it stays under 1 just above the plasmon, is looked for only where the plasmon lies under 5 eV.", "Between 0.5 and 5 eV, a small sphere of it in water absorbs with its most prominent peak at 3.28 eV, where its cross-section for each volume is 28 μm² per μm³ and ε is 1.1 + 11i. By 5 eV that cross-section has risen further, to 55. The sphere's plasmon needs ε₁ near −3.5 and a small ε₂.", "The remaining notes are on the crystal's structure and ground state.", "The crystal lies 68 meV per atom above another structure of this formula, a measured one (COD 1522586) in space group I4/mmm."]}, "run_times": {"this_property": ["r²SCAN single point with independent-particle optics (24 atoms, 5×5×5 k-mesh, 538 bands, k·p interpolation between the k-points): 4.9 min on 4 vCPUs (Intel Xeon)."]}}